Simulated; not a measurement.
{"formula": "Ca2InBi6", "space_group": "C2/m", "property": "electric field gradients and quadrupole couplings", "method": {"name": "r²SCAN+rVV10", "program": "dft", "known_error": "In our tests on 74 crystals, 83 quadrupole couplings of various elements lay typically 10% from the measured ones, and within 25% four times in five, though small ones can be far off."}, "notes": ["The gradients are for atoms at rest. Vzz is the tensor's principal value of largest size. A coupling is the size of eQVzz/h, for the isotope's tabulated quadrupole moment Q (Stone, IAEA, INDC(NDS)-0833, 2021, and for Bi arXiv:2503.19488). A site's number counts its element's sites in the structure's order. The gradients are calculated with harder PAW data than usual, which can change the gradients at elements other than Bi by about a tenth.", "Spin–orbit coupling is left out, which can move the gradients at and beside In and Bi. In our tests it moved some heavy elements' by next to nothing, and Bi's in Bi₂Se₃ by over half."], "caution": "Some of these results are doubtful; see the notes after them.", "structure": {"cell": {"a": 17.112, "b": 4.355, "c": 8.744, "beta": 121.41}, "sites": [["Ca", "4i", 0.4352, 0, 0.652], ["In", "2a", 0, 0, 0], ["Bi", "4i", 0.0965, 0, 0.6641], ["Bi", "4i", 0.2082, 0, 0.3172], ["Bi", "4i", 0.351, 0, 0.9935]], "relaxed_in": "r²SCAN+rVV10", "starting_structure": "a calculated one from the Alexandria database"}, "values": {"sites": {"Ca": {"Vzz_1e21_V_per_m2": 0.46, "asymmetry": 0.12, "isotope": "43Ca", "quadrupole_coupling_size_MHz": 0.456, "highest_NQR_line_MHz": 0.098}, "In": {"Vzz_1e21_V_per_m2": 5.21, "asymmetry": 0.72, "isotope": "115In", "quadrupole_coupling_size_MHz": 97.3, "highest_NQR_line_MHz": 15.5}, "Bi1": {"Vzz_1e21_V_per_m2": 38.8, "asymmetry": 0.24, "Vzz_axis": "towards a neighbouring Bi", "isotope": "209Bi", "quadrupole_coupling_size_MHz": 396, "highest_NQR_line_MHz": 65.7}, "Bi2": {"Vzz_1e21_V_per_m2": -35.7, "asymmetry": 0.58, "Vzz_axis": "along a", "isotope": "209Bi", "quadrupole_coupling_size_MHz": 364, "highest_NQR_line_MHz": 59.0}, "Bi3": {"Vzz_1e21_V_per_m2": -58.8, "asymmetry": 0.07, "Vzz_axis": "at 81° to its shortest bond (to Bi)", "isotope": "209Bi", "quadrupole_coupling_size_MHz": 600, "highest_NQR_line_MHz": 100.0}}}, "ground_state": {"method": "r²SCAN+rVV10", "program": "dft", "energy_above_hull_meV_per_atom": 121, "magnetic_order": "none"}, "notes_on_the_results": {"notes": ["By Löwdin's projections, Bi1's p orbital along the axis of Vzz holds 0.97 electrons, and the two across it 1.21 each on average; Bi2's p orbital along the axis of Vzz holds 1.23 electrons, and the two across it 1.04 each on average; Bi3's p orbital along the axis of Vzz holds 1.22 electrons, and the two across it 0.94 each on average. These counts move charge from anions to cations, so they compare only between sites with like neighbours, and to about 0.03 electron. In our tests such counts followed large changes of a gradient, but not always those of about 10%.", "At Ca and In, a coarser mesh of k-points may change the gradient by up to a quarter, or by 0.04 × 10²¹ V/m² where it is small."]}, "run_times": {"this_property": ["r²SCAN+rVV10 single point with electric field gradients, 2 runs (9 atoms, 800 eV cutoff): 61 s (768 k-points) and 77 s (1,600 k-points) on 16 vCPUs (AMD EPYC).", "r²SCAN+rVV10 single point (9 atoms, 384 k-points): 19 s on 16 vCPUs (AMD EPYC).", "Together these used 42 vCPU-minutes."]}}